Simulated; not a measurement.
{"formula": "SiO2", "space_group": "P3_221", "property": "point defect", "of": {"defect": "Ag on Si's site"}, "method": {"name": "r²SCAN supercell at one k-point, searched from several starting structures in PBEsol, corrected for its size, and set against HSE06's band edges", "program": "VASP 6.6.1, with our DFT code for the band edges and the permittivity, and pydefect 0.10.1 for the correction", "known_error": "Twenty-nine levels of Ti to Cu, nearly all in tetrahedral semiconductors, were 0.2 eV from measured ones on average, but both in gaps of over 3.5 eV were 0.8 too high; formation energies were 0.5 eV off for Schottky and Frenkel pairs, nearly all in halides, and a like calculation of neutral oxygen vacancies was 0.8 eV off; those tests had no 4d or 5d guest."}, "notes": ["Charges from +3 to −3 were calculated, in a supercell of 72 atoms whose images lie 9.8 Å apart. There, at one mean-value k-point, away from Γ, VASP relaxed 38 defect structures with PBEsol, and then, with r²SCAN, the best at each charge that the defect held. A relaxation stops, often at its first step in the second functional, once it is predicted to gain under 4 meV more in the first or 8 meV in the second, and that gain is counted. One that runs out of steps may have up to 50 meV left. The size correction (after Kumagai and Oba) uses a static permittivity of 4.4 to 4.6 by axis.", "Each charge's spin was chosen at a k-point that splits degenerate levels, and in PBEsol unless another came close there, so a higher one may be the true one. Only the nearest neighbours are listed, so longer bonds may be left out.", "The remaining notes are on the crystal's structure and ground state.", "The gap in r²SCAN is typically 20 to 30% too narrow, by our tests."], "caution": "Some of these results are doubtful; see the notes after them.", "values": {"stable_charges": null, "transition_levels": null, "formation_energy_with_fermi_level_at_valence_band_top_eV": null, "formation_energy_with_fermi_level_in_mid_gap_eV": null}, "structure": {"cell": {"a": 4.923, "c": 5.418}, "sites": [["Si", "3a", 0.4693, 0, "2/3"], ["O", "6c", 0.1448, 0.7315, 0.5483]], "relaxed_in": "r²SCAN", "starting_structure": "a measured one from the Crystallography Open Database"}, "ground_state": {"method": "r²SCAN", "program": "our DFT code", "energy_above_hull_meV_per_atom": 0, "magnetic_order": "none"}, "notes_on_the_results": {"notes": ["The band edges are HSE06's, by our DFT code, 7.8 eV apart. Aligned by the mean electrostatic potential, HSE06's valence-band top lies 0.88 eV below r²SCAN's, and its conduction-band bottom 0.30 eV above r²SCAN's, whose gap is 6.60 eV with the supercell's settings. Unless it is said below, a deep level stays put while those edges move, so its depth changes by that edge's shift.", "The defect's levels aren't settled, since at a charge of +1 the whole cell rearranged. Started from the same rearrangement, the perfect supercell gains nothing that matters in PBEsol, so the rearrangement is the defect's own, and reaches too far for this cell.", "The study goes on without counting those runs of the defect, so none of the numbers below is settled. As the Fermi level rises through the gap, the defect's charge goes from +2 to 0, then −1, then −2, then −3. (+2/0) lies 1.26 eV above the valence-band top and 6.52 eV below the conduction-band bottom. It takes more than one electron at once (negative U), and there the charge +1 lies 0.35 eV higher. (0/−1) lies 2.70 eV above the valence-band top and 5.08 eV below the conduction-band bottom. (−1/−2) lies 4.49 eV above the valence-band top and 3.29 eV below the conduction-band bottom. (−2/−3) lies 6.45 eV above the valence-band top and 1.33 eV below the conduction-band bottom.", "At a charge of −3, it has 4 O at 2.17 to 2.34 Å, where Si had 4 O at 1.61 Å, and lies 0.4 Å off the site, and 3 O atoms have moved 0.9 Å away from the defect's site. At a charge of −2, with one unpaired electron and 54% of the atoms' spin on one Ag, it has 4 O at 2.01 to 2.26 Å, where Si had 4 O at 1.61 Å, and lies 0.7 Å off the site, and 2 O atoms have moved 0.9 Å away from the defect's site. At a charge of −1, it has 4 O at 1.95 to 2.02 Å, where Si had 4 O at 1.61 Å, and 4 O atoms have moved 0.7 to 0.8 Å off their sites. At a charge of 0, with one unpaired electron and 85% of the atoms' spin on two O and one Ag, it has 4 O at 1.92 to 2.04 Å, where Si had 4 O at 1.61 Å, and lies 0.6 Å off the site, and 2 O atoms have moved 0.7 to 0.8 Å away from the defect's site. At a charge of +2, with three unpaired electrons and 83% of the atoms' spin on three O and one Ag, it has 2 O at 2.01 to 2.09 Å, where Si had 4 O at 1.61 Å (of which 2 O are now 3.02 to 3.61 Å away), and lies 1.9 Å off the site, and one O atom has moved 1.8 Å off its site, and two O have formed a bond of 1.28 Å.", "Formation energy, not settled: 5.10 eV with the Fermi level in mid-gap (3.77 eV at the valence-band top and −3.41 eV at the conduction-band bottom), under the conditions of growth that favour the defect most, with chemical potentials, counted from the elements at 0 K, of 0.00 eV for Ag and −6.86 eV for Si, in equilibrium with elemental Ag and O₂ gas at 1000 K and 1 bar. Where the energy is below zero, the defect would form until it had moved the Fermi level.", "At a charge of −2 the defect can capture a hole from the valence-band top, which frees 4.49 eV. Its luminescence isn't settled, since its levels aren't, so these numbers are only for information. The atoms then move, by 7.1 amu^½ Å in mass-weighted distance, and give 0.80 eV to phonons, so the emission peaks at 3.68 eV. Of that relaxation, 0.37 eV is the correction for the cell's size, mostly for the ions' polarisation beyond it. The motion and its forces are only those within the cell. By the forces that set off that motion, the phonons' mean energy is 98 meV, and so the Huang–Rhys factor is 8.2. That makes the band 0.66 eV wide at half its height in the cold, and 0.67 eV at 300 K. The two states' parabolas cross 4.2 eV up, which is the classical barrier to capture without light. Any error in HSE06's gap passes into these energies.", "At a charge of +3 and +1 at least one starting structure didn't settle, or rearranged the whole cell, and is left out. Where Ag has a partly filled d or f shell, its levels are less sure, since r²SCAN misplaces such a shell. The spin isn't settled, since with two unpaired electrons the charge of −1 lies only about 0.14 eV higher than with none.", "No functional gave this defect settled charges or levels, so there are none to compare."]}, "run_times": {"this_property": ["Our DFT code, r²SCAN single point (9 atoms, 5×5×5 k-mesh): 3 s on 4 vCPUs (AMD EPYC).", "Our DFT code, HSE06 single point with band energies (9 atoms, 4×4×4 k-mesh, bands at 3 k-points): 11 s on 16 vCPUs (AMD EPYC).", "Our DFT code, r²SCAN single point with band energies (9 atoms, 180 k-points, bands at 4 k-points): 4 s on 4 vCPUs (AMD EPYC).", "Our DFT code, r²SCAN DFPT Γ-point phonons, permittivity and Born charges with their ground state (9 atoms, 5×5×5 k-mesh, further k-points of its own for the field's response): 11 s on 16 vCPUs (AMD EPYC).", "pydefect, finite-size charge corrections, 42 runs: 2 to 3 s each on 4 vCPUs, summing to 1.9 min.", "Its runs, timed or not, include those on the perfect crystal, and any on an element, but not those behind its hull of competing phases."]}}